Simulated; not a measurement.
{"formula": "Ba2SnTe3", "space_group": "P-3m1", "property": "refractive index and optical absorption", "method": {"name": "r²SCAN+rVV10 by independent particles, moved to HSE06's gap, without excitons, local fields, phonons or spin–orbit coupling", "program": "dft", "known_error": "In our tests on 54 crystals with direct gaps over 1.2 eV, it missed the refractive index measured below the gap by 3% on average, while Abbe numbers were about a quarter too high, and absorption near the edge was often only half the measured."}, "notes": ["If p, d or f levels of Te form a band edge, spin–orbit coupling mixes them, which can brighten a weak or forbidden transition, though not one that parity forbids, and can shrink the spread between polarisations.", "The onsets share the error of HSE06's gap. In our tests on 150 semiconductors to which it gave 1 to 4 eV, HSE06 missed the measured gap by 0.3 eV on average, and was up to about 1 eV too narrow in ionic ones.", "The remaining notes are on the crystal's structure and ground state.", "The gap in r²SCAN+rVV10 is typically 20 to 30% too narrow, by our tests.", "With spin–orbit coupling a gap in r²SCAN+rVV10 is usually too narrow, so it needn't be nearer the real one than the gap without."], "caution": "Some of these results are doubtful; see the notes after them.", "structure": {"cell": {"a": 4.808, "c": 11.817}, "sites": [["Ba", "2d", "1/3", "2/3", 0.3235], ["Sn", "1a", 0, 0, 0], ["Te", "1b", 0, 0, 0.5], ["Te", "2d", "1/3", "2/3", 0.8535]], "relaxed_in": "r²SCAN+rVV10", "starting_structure": "a calculated one from the Open Quantum Materials Database"}, "values": {"refractive_index_at_long_wavelengths": 2.88, "electronic_permittivity": 8.32, "refractive_index_at_589_nm": 3.45, "refractive_index_at_589_nm_by_polarisation": {"across c": 3.52, "along c": 3.3}, "birefringence_at_long_wavelengths": 0.119, "birefringence_at_589_nm": 0.22, "abbe_number": null, "onset_of_direct_absorption_at_1_per_μm_eV": 2.2, "onset_above_band_gap_eV": 0.28, "onset_of_direct_absorption_at_10_per_μm_eV": 2.58, "direct_absorption_at_589_nm_per_μm": 0.48, "efficiency_of_an_ideal_solar_cell_0.5_μm_thick_by_direct_absorption_percent": 17.2}, "ground_state": {"method": "r²SCAN+rVV10", "program": "dft", "energy_above_hull_meV_per_atom": 55, "magnetic_order": "none"}, "notes_on_the_results": {"notes": ["Every transition is moved up by 0.28 eV, which makes the least direct gap 1.95 eV, as in HSE06. The band gap in HSE06 is 1.91 eV, and without phonons nothing is absorbed between the two.", "The transition across r²SCAN+rVV10's least direct gap, at A, is weak: its Kane energy 2|p|²/m is 0.51 eV, as a mean over polarisations (0.00 across c and 1.5 along c). The first transition at that point whose mean Kane energy is 1 eV or more lies 0.44 eV higher.", "Some polarisation reaches 1 per μm at 2.09 eV, and at 2.27 eV all of them do, a spread of 0.19 eV. By axis, it is first reached at 2.27 eV across c and 2.09 eV along c.", "Up to 9 eV, the mean ε₂, smoothed by 0.1 eV, has a peak of 20 at 3.8 eV.", "Light of 589 nm lies above the direct gap, so the index there is the real part of a complex one, which we haven't tested and which can change fast with the wavelength. The mean index rises by 0.7507 from 656 to 486 nm, for an Abbe number of 3.3, which doesn't count, since the crystal absorbs at or near those wavelengths.", "Sunlight (AM1.5G) offers 16.6 mA/cm² above the band gap of 1.91 eV, of which a film 500 nm thick on a mirror, with no reflection at its front, absorbs 11.7. With only the radiative loss of a perfect absorber with that gap, a film's efficiency would be 17.2%.", "Spin–orbit coupling, which is left out, narrows the least direct gap by 0.22 eV, and may move the onsets by as much. The absorption at 589 nm could then be much stronger."]}, "run_times": {"this_property": ["HSE06 single point with band energies (6 atoms, 50 k-points, bands at 6 k-points): 21 s on 16 vCPUs (AMD EPYC).", "r²SCAN+rVV10 single point with independent-particle optics (6 atoms, 72 k-points, 92 bands, k·p interpolation between the k-points): 45 s on 4 vCPUs (AMD EPYC).", "r²SCAN+rVV10 single point with independent-particle optics (6 atoms, 72 k-points, 1 k-point for the optics, 24 empty bands): 17 s on 4 vCPUs (AMD EPYC).", "Together these used 9.7 vCPU-minutes."]}}